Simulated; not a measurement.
{"film": "RhAl", "face": "RhAl(110)", "precursor": "RhF6", "co_reactants": ["Al(CH3)3"], "about": "A calculated cycle of thermal atomic layer deposition (ALD), in growth on one face of the film itself, so it says nothing of nucleation on another material. Its values are calculated, and use a measurement only where they say so. The precursor and the process may never have been tried, and volatility wasn't calculated. * marks an adsorbed species, (g) a gas and (s) a solid. Formulas show which atoms are joined, and no multiple bonds.", "caveat": "In rev-vdW-DF2's tests of this slab with Cl, CO and an adatom, a finer k-mesh than the energies' moved an energy of adsorption by up to 0.04 eV (2.3%), a wider cell (where the site was the same) by 0.009 eV (0.5%), and more held layers by 0.06 eV (3.7%), where the percentages are of those energies' mean size.", "series": ["Thermal ALD on RhAl(110) with Al(CH3)3, in which the metal's precursor changes", "Thermal ALD on RhAl(110) from RhF6, in which the co-reactant changes", "Thermal ALD from RhF6 and Al(CH3)3, in which the film or its face changes"], "conditions": "RhF6 at 10 Pa for 2 s, then Al(CH3)3 at 100 Pa for 10 s, each followed by 5 s in vacuum. Single Al(CH3)3 units are in equilibrium with larger molecules, which are taken to land as such units with no barrier.", "method": {"slab": "The slab was cut from the crystal at rev-vdW-DF2's lattice (a = 2.990 Å), and is 6.4 Å thick, with its lowest 50% of atoms held and Al and Rh outermost. In rev-vdW-DF2 it had the lowest surface energy of 8 endings of 5 low-index faces that aren't polar, each in its smallest cell, at chemical potentials midway between those of the film's equilibria with its two neighbouring solids.", "dft": "Plane-wave PAW DFT in our DFT code. Each adsorbed fragment and each step was calculated alone on a slab about 11 to 14 Å wide. Learned potentials proposed poses and paths, and rev-vdW-DF2 gave the structures and the adsorbates' harmonic vibrations. r²SCAN+rVV10, optB88-vdW and RPBE are single points on those. optB88-vdW is close kin to rev-vdW-DF2, so their agreement shows little. RPBE has no dispersion, and can leave a molecule unbound on those structures, which acts as a false barrier to its landing, so its kinetics means little for bulky precursors.", "network": "The steps were listed by rule: the loss of each ligand, the scissions of small fragments, chosen transfers of H and of ligands, and the ways to volatile products. A step outside that list may be faster. A metal complex or silane that any of our cycles doses is taken only in the pose in which it lands, even where a step makes it on the face. Some have a form that is lower by 0.2 to about 2 eV, so such a step can be far too slow. No step here joins C* to C2*, which can matter. The co-reactant by itself runs on all this cycle's steps, which depend on the precursor's ligands, so its own deposit, and whether growth counts as self-limited, can differ greatly between cycles on one face.", "rates": "Harmonic transition-state theory, on the adsorbates' own modes less a saddle's lowest, with those under 50 cm⁻¹ raised to that, and ideal gases with their full entropy. There's no tunnelling, and equivalent paths count once. Diffusion and a molecule's landing in its adsorbed state are assumed to have no barrier. An atom joins or leaves a solid, with no barrier, as a bare adatom. On a flat face a lone one usually lies well above the solid, so the last ligand may leave more easily at a real step or island. A metal atom can also do so with one of the face's O, as at a kink, and in a further run with one halogen. Either can give etching, which may or may not be real. Where DFT's layers of a compound film's own elements, or of Al or Zn, gather into islands, atoms also pass straight between those and the solids, which can speed etching as well as growth, though a step's values are a lone adatom's. Other atoms first have to leave theirs.", "simulation": "Our own mean-field rate equations, with 15 sites a nm² and nothing fitted to measurements, ran from the clean face for up to 100 cycles. Residues can go on building up for thousands, so even a growth that isn't marked as still changing may later fall, or stop. By-products never return, one with a metal, Si or B but no C or H leaves no faster than its vapour pressure in that functional allows (where it isn't also a reactant, and the calculated solids and 100 Pa of O2 can make it up; RPBE's is often many powers of ten above the others', and can give false etching), and the face keeps its structure. In a cycle, residues stay on top and block the face, and a solid that their chemical potentials favour is only noted. The precursor was also run by itself, on the steps that all its cycles on this face share, and once more with its metal's carbides, nitrides, oxides and phosphides free to grow and one atomic layer of the film within reach. Any carbon of its own can also become graphite, with no barrier, in a third such run, and in no other. In those three its own O, and its N except on a nitride, are crowded as its other fragments are. No other solid has a surface of its own, so the model can miss the growth of an oxide that ends a real window. The cycles ended sooner only where they repeated exactly, or were very slow to integrate. Any others are marked as still changing if their deposit varied by over 5% plus 0.005 atoms a nm² in the last 30, unless they swing. A swing's mean can depend on the time steps. The metal and each calculated compound of the film's two elements can grow, with no barrier to nucleation or to mixing, though a bare metal atom reaches a compound only through its pure solid, and one atomic layer of the earlier film can react in each cycle, or in the whole of a reactant's run by itself. Many windows rest on that depth. Bare foreign adatoms that are under 1e-20 a site name no solid, unless the face also holds islands of them, or bare carbon chains.", "crowding": "A fragment's binding weakens as in DFT's layers of it, or of one with the same two or more atoms other than H, and steeply beyond the densest, which a small cell can make too sharp for a large ligand. Any other, and NH3, is raised by the layer's spreading pressure times its van der Waals footprint, and if it's volatile by at most its binding. Any attraction in DFT's layers is left out, unless single atoms gather into islands. A gas with a calculated vapour pressure counts as volatile above 1e-4 Pa, a sharp switch that can itself start or stop the growth. Only this cycle's own layers lend their curves, so another cycle on this face may crowd the same fragment differently. A molecule that may lie on top of the layer takes almost no room, so one that evaporates slowly can pile up past a layer. A metal complex's saddle is raised as its reactants are, and any other by the mean of its two sides. There are no hydrogen bonds between unlike species, so NH3 and H2O are hindered too much. In 5678 of our rev-vdW-DF2 calculations of a fragment or a saddle in a layer of another, made after this rule was chosen, the mean rise was 0.52 eV, and 0.80 eV by this rule, whose mean error was 0.50 eV (77% of the rises' mean size). 40% of those layers were of O, CO, Cl or F, and 75% on pure metals. A full layer can jam, since a step's products need their whole size in it, which can give a false lack of growth. Growth can be very sensitive to those sizes: making one residue 7% smaller cut one cycle's a hundredfold, and giving fragments that differ only in H their own sizes, in place of one, moved some onsets by over 200 K, in several functionals alike. The model also assumes that H crowds only H, that bare metal atoms crowd only each other, that a co-reactant's own O, N, halogen, Si, B, Al or Zn species crowd only each other (but for O beside a halide or oxide precursor), and that all the rest crowd each other. In DFT's layers those groups do crowd each other. The assumption stands in for a real layer's defects and for reactions on top of it, so the groups' amounts can add up to more than a real face holds. One further run has a single group."}, "checks_against_measurements": ["This model missed our pass mark against published processes (70% of each outcome right, and temperatures within 50 K, better than guessing their median and 75% in order). So did an earlier version, whose cases guided its changes. It ran at its own doses, on flat faces, and is fitted to no case, but wasn't built blind to any. Growth counted, self-limited or not, at any temperature that the paper tried, unless one foreign solid stayed favoured. The figures are rev-vdW-DF2's. Its new cases are too few for a pass. Of 6 processes that grew the metal, it grew it in 3, but all of those are just old cases with one more dose. In 6 that grew an oxide or a nitride, it grew no metal, but nothing else either. For 7 precursors, its temperatures of decomposition were a mean 219 K from the published ones (42% of the absolute temperature; +162 K with its sign), or 120 K (23%; +40 K) if their carbon can become graphite, against 85 K for guessing their median. Many of the published ones are only upper bounds, and one is disputed. On the old cases, which are no test of the changes, it grew the metal in 19 of the 24 that did (RPBE in 4, and rev-vdW-DF2 in 2 if every adsorbate crowds every other), and wrongly in 3 of the 11 that didn't. It was off by 78 K (16%; +58 K) in 18 lowest reported temperatures of growth, against 47 K for guessing, and by 267 K (50%; +255 K) in 8 of decomposition, or 126 K (24%; +37 K) with graphite, against 86 K. Temperatures outside 50 to 650 °C count as those ends, and without graphite 9 of the 15 precursors didn't decompose below 650 °C. Most of the processes that grew the metal burn the ligands of Ru, Rh or Ir, and none confirms the model's growth from a chloride, or of a silicide or an aluminide.", "Against the tabulated enthalpies of 26 whole reactions of 12 precursors (halides, carbonyls and RuO₄), for each molecule of precursor, the mean absolute error was 1.57 eV (47% of the mean size) in rev-vdW-DF2, 1.59 (47%) in r²SCAN+rVV10, 1.94 (57%) in optB88-vdW and 1.76 (52%) in RPBE. Every one was too far uphill in every method, so the methods' spread doesn't show this error. VASP repeated three of them in all but RPBE, and was a further 0.05 to 0.36 eV uphill (2% to 13% of the error). In rev-vdW-DF2, 93 differences between them of over 0.3 eV (5.1 on average) were 15% off, and 95% had the right sign. So rev-vdW-DF2 missed our pass mark (0.5 eV and 15%). For 3 that burn two precursors' ligands, the mean absolute error was 5.53 eV (8.9% of the mean size) in rev-vdW-DF2, 4.46 (7.1%) in r²SCAN+rVV10, 5.67 (9.1%) in optB88-vdW and 4.88 (7.8%) in RPBE. So rev-vdW-DF2 missed our pass mark (the same).", "Against 15 barriers of small molecules on Ru, Rh, Ir and NiAl, derived from measurements (three are those of functionals that match molecular beams, one of them RPBE), the mean absolute error was 0.41 eV (46% of the mean size) in rev-vdW-DF2, 0.50 (55%) in r²SCAN+rVV10, 0.35 (39%) in optB88-vdW and 0.16 (18%) in RPBE. On average rev-vdW-DF2 put the 7 from the gas 0.56 eV (77%) too low, the 5 splittings on the surface 0.29 eV (31%) too low and the 3 recombinations 0.28 eV (22%) too high. In rev-vdW-DF2, 29 differences between them of over 0.2 eV (0.87 on average) were 58% off, and 86% had the right sign. So rev-vdW-DF2 missed our pass mark (0.2 eV and 25%, with differences under 50% off and 85% right in sign). RPBE met it. Trends between faces are barely tested. No measured case had a halogen, a precursor or a large ligand, or was on Mo or a silicide.", "Against 9 binding energies of H, O and small molecules on Ru, Rh and Ir, derived from measurements, the mean absolute error was 0.33 eV (29% of the mean size) in rev-vdW-DF2, 0.49 (43%) in r²SCAN+rVV10, 0.33 (29%) in optB88-vdW and 0.29 (25%) in RPBE. In rev-vdW-DF2, all of them were too strong. RPBE's error is mostly that of NH₃ and two alkanes, which it binds too weakly or not at all. In rev-vdW-DF2, 7 differences between them of over 0.2 eV (0.61 on average) were 25% off, and 100% had the right sign. So rev-vdW-DF2 missed our pass mark (0.2 eV and 25%, with differences under 50% off and 85% right in sign). Trends between faces are barely tested. No measured case had a halogen, a precursor or a large ligand, or was on Mo or a compound."], "this_network": {"fragments": 40, "steps": {"with a saddle": 48, "with no saddle on their lowest proposed path": 3, "with an estimated top": 7, "dropped, since a fragment of theirs falls apart by itself": 2, "left out for want of a value": 1}, "layers": 11, "left_out": ["Rh(CH3)F5* + H* → RhF5* + CH4*"]}, "how_steps_are_given": "Each functional's list is the reaction energy and the barrier (electronic, in eV), and log10 of the rate constant per second at 200, 300 and 400 °C. All are for the bare face, and count from reactants that lie apart, so crowding changes them. A rate is the constant times each reactant's coverage, and a landing's is for one site at its dose's pressure. The bonds and the prefactor are rev-vdW-DF2's, and the prefactor goes with the electronic barrier at 300 °C. The lists of fastest steps rank only scissions, chosen transfers and desorption, and not additions or most other reverse steps, which may be faster.", "cycle": {"simulation": "rev-vdW-DF2's at 150 °C", "outcome": "self-limited growth, off the film's composition, with solid C favoured", "its last cycle's balance for each Rh atom, to two figures, without traces but with side reactions, which an endless supply of gas can make huge": "5.5 RhF6(g) + 8.2 Al(CH3)3(g) → Rh(s) + 4.2 RhF5(g) + 5.8 Al(CH3)2F(g) + 0.24 RhF4(g) + 2.5 Al(CH3)F2(g) + 0.7 C2H4(g) + 0.85 C2H2(g) + 2.9 CH3(g) + 4.8 CH4(g)", "doubt": "For its gases to leave at 150 °C, the model's crowding has to weaken their binding: RhF5's by at least 5.6 eV and RhF4's by at least 4.8 eV. On a real face they may stay, or react in another way.", "route": "One closed route along that cycle's net flows, for one unit of Rh. Others run beside it, so its net reaction needn't be the balance.", "net": {"reaction": "RhF6(g) + 3 Al(CH3)3(g) → Rh(s) + 3 Al(CH3)F2(g) + 6 CH3(g)", "electronic energy, and free energy at 200, 300 and 400 °C with each gas at 1 bar, in eV": {"rev-vdW-DF2": [-4.73, -8.69, -9.41, -10.12], "r²SCAN+rVV10": [-5.84, -9.81, -10.53, -11.23], "optB88-vdW": [-4.97, -8.94, -9.66, -10.36], "RPBE": [-5.07, -9.04, -9.76, -10.46]}, "agreement": "The functionals agree on the sign at 300 °C, where they differ by up to 1.12 eV, or 11% of its mean size.", "by_other_methods": {"about": "Enthalpy at 298 K, partly from measurement. The gases and the solid's free atoms are in each method, in Gaussians, with rev-vdW-DF2's vibrations. The atoms condense by their elements' measured enthalpies of sublimation (CRC Handbook, 2000), and a compound forms from its elements in rev-vdW-DF2. It has no spin–orbit coupling, whose lowering of a heavy atom would put deposition further downhill. No rate or simulation uses it. Against the tabulated enthalpies of 12 reductions of gaseous halides and oxides by H₂, the mean absolute error was 0.46 eV (20% of the mean size) in ωB97M-V, 0.55 (23%) in ωB97M(2) and 0.35 (15%) in CCSD(T). So ωB97M-V missed our pass mark (0.5 eV and 15%). On the 26 reactions by which the slabs' methods were checked, the mean absolute error was 0.72 eV (21% of the mean size) in ωB97M-V, 0.85 (25%) in ωB97M(2) and 0.32 (9.4%) in CCSD(T). On the 3 that burn ligands, the mean absolute error was 1.68 eV (2.7% of the mean size) in ωB97M-V, 1.68 (2.7%) in ωB97M(2) and 0.32 (2.1%) in CCSD(T) (on the 1 that gave a value). No scored case had Rh or Ir.", "enthalpy_at_25_°C_eV": {"CCSD(T)": -9.03, "ωB97M-V": -8.33, "ωB97M(2)": -7.5}}}, "doses": [{"dose": "RhF6", "sum": "RhF6(g) + 3 Al(CH3)* → Rh(s) + 3 Al(CH3)F2(g)", "steps": [{"step": "RhF6(g) → RhF6*", "rev-vdW-DF2": [-5.4, 0.0, 3.7, 3.7, 3.7], "r²SCAN+rVV10": [-6.0, 0.0, 3.7, 3.7, 3.7], "optB88-vdW": [-5.74, 0.0, 3.7, 3.7, 3.7], "RPBE": [-4.34, 0.0, 3.7, 3.7, 3.7]}, {"step": "RhF6* → RhF5* + F*", "note": "Its lowest proposed path had no saddle. Any further barrier is the height of a pose on that path over the lowest one.", "rev-vdW-DF2": [-3.31, 0.0, 13.0, 13.1, 13.1], "r²SCAN+rVV10": [-3.48, 0.0, 13.0, 13.1, 13.1], "optB88-vdW": [-3.47, 0.0, 13.0, 13.1, 13.1], "RPBE": [-3.27, 0.0, 13.0, 13.1, 13.1], "log10_prefactor": 13.1}, {"step": "RhF5* → RhF4* + F*", "rev-vdW-DF2": [-1.76, 0.02, 12.4, 12.4, 12.5], "r²SCAN+rVV10": [-1.57, 0.08, 11.7, 11.8, 12.0], "optB88-vdW": [-1.79, 0.02, 12.3, 12.4, 12.4], "RPBE": [-1.5, 0.04, 12.2, 12.2, 12.3], "bonds_at_the_saddle": "Rh–F 2.70 Å", "log10_prefactor": 12.6}, {"step": "RhF4* → RhF3* + F*", "note": "In DFT further bonds parted beyond its top.", "rev-vdW-DF2": [9.1, 10.2, 10.9], "r²SCAN+rVV10": [0.67, 0.67, 7.4, 8.7, 9.7], "optB88-vdW": [0.63, 0.63, 7.8, 9.0, 9.9], "RPBE": [11.9, 12.3, 12.6], "bonds_at_the_saddle": "Rh–F 3.02 Å", "log10_prefactor": 14.6}, {"step": "RhF3* → RhF2* + F*", "rev-vdW-DF2": [-0.9, 7.5, 8.4, 9.1], "r²SCAN+rVV10": [-0.85, 0.3, 9.7, 10.2, 10.6], "optB88-vdW": [-0.99, 0.45, 8.2, 9.0, 9.5], "RPBE": [-0.88, 0.59, 6.6, 7.7, 8.5], "bonds_at_the_saddle": "Rh–F 2.15 Å", "log10_prefactor": 12.9}, {"step": "RhF2* → RhF* + F*", "note": "In DFT further bonds parted beyond its top.", "rev-vdW-DF2": [0.16, 0.46, 8.6, 9.5, 10.1], "r²SCAN+rVV10": [0.61, 7.0, 8.2, 8.9], "optB88-vdW": [0.19, 0.39, 9.4, 10.1, 10.6], "RPBE": [-0.01, 0.42, 9.1, 9.9, 10.4], "bonds_at_the_saddle": "Rh–F 2.41 Å", "log10_prefactor": 13.5}, {"step": "RhF* → Rh* + F*", "rev-vdW-DF2": [-0.54, 0.41, 8.3, 9.0, 9.6], "r²SCAN+rVV10": [-0.56, 0.35, 8.9, 9.5, 10.0], "optB88-vdW": [-0.63, 0.38, 8.6, 9.3, 9.8], "RPBE": [-0.52, 0.5, 7.3, 8.2, 8.9], "bonds_at_the_saddle": "Rh–F 2.50 Å", "log10_prefactor": 12.6}, {"step": "Al(CH3)* + F* → Al(CH3)F*", "times": "3", "rev-vdW-DF2": [-0.69, 0.08, 11.3, 11.5, 11.6], "r²SCAN+rVV10": [-0.7, 0.18, 10.3, 10.6, 10.8], "optB88-vdW": [-0.69, 0.06, 11.6, 11.7, 11.8], "RPBE": [-0.59, 0.11, 11.0, 11.2, 11.4], "bonds_at_the_saddle": "Al–F 2.57 Å", "log10_prefactor": 12.2}, {"step": "Al(CH3)F* + F* → Al(CH3)F2*", "times": "3", "rev-vdW-DF2": [-0.6, 0.03, 11.7, 11.8, 11.8], "r²SCAN+rVV10": [-0.66, 0.03, 11.7, 11.7, 11.8], "optB88-vdW": [-0.62, 0.02, 11.8, 11.9, 11.9], "RPBE": [-0.53, 0.06, 11.4, 11.5, 11.6], "bonds_at_the_saddle": "Al–F 3.15 Å", "log10_prefactor": 12.0}, {"step": "Al(CH3)F2* → Al(CH3)F2(g)", "times": "3", "rev-vdW-DF2": [1.84, 1.84, -1.3, 1.9, 4.2], "r²SCAN+rVV10": [2.11, 2.11, -4.2, -0.4, 2.2], "optB88-vdW": [1.93, 1.93, -2.2, 1.2, 3.6], "RPBE": [1.1, 1.1, 6.5, 8.4, 9.7], "log10_prefactor": 18.1}, {"step": "Rh* → Rh(s)", "reaction_energy_eV": {"rev-vdW-DF2": -1.04, "r²SCAN+rVV10": -1.07, "optB88-vdW": -0.93, "RPBE": -0.76}}]}, {"dose": "Al(CH3)3", "sum": "3 Al(CH3)3(g) → 3 Al(CH3)* + 6 CH3(g)", "steps": [{"step": "Al(CH3)3(g) → Al(CH3)3*", "times": "3", "rev-vdW-DF2": [-1.47, 0.0, 5.0, 4.9, 4.9], "r²SCAN+rVV10": [-1.67, 0.0, 5.0, 4.9, 4.9], "optB88-vdW": [-1.43, 0.0, 5.0, 4.9, 4.9], "RPBE": [-0.42, 0.0, 3.9, 3.4, 3.0]}, {"step": "Al(CH3)3* → Al(CH3)2* + CH3*", "times": "3", "rev-vdW-DF2": [-0.13, 0.0, 13.0, 13.1, 13.1], "r²SCAN+rVV10": [-0.29, 0.0, 13.0, 13.1, 13.1], "optB88-vdW": [-0.01, 0.03, 12.8, 12.8, 12.8], "RPBE": [-0.05, 0.02, 12.9, 12.9, 12.9], "bonds_at_the_saddle": "Al–C 3.10 Å", "log10_prefactor": 13.1}, {"step": "Al(CH3)2* → Al(CH3)* + CH3*", "times": "3", "rev-vdW-DF2": [-0.3, 10.3, 10.7, 11.0], "r²SCAN+rVV10": [-0.35, 0.29, 9.8, 10.3, 10.7], "optB88-vdW": [0.2, 10.8, 11.2, 11.4], "RPBE": [-0.24, 10.3, 10.7, 11.0], "bonds_at_the_saddle": "Al–C 2.70 Å", "log10_prefactor": 12.9}, {"step": "CH3* → CH3(g)", "times": "6", "rev-vdW-DF2": [1.93, 1.93, -3.2, 0.2, 2.5], "r²SCAN+rVV10": [1.9, 1.9, -2.9, 0.4, 2.7], "optB88-vdW": [1.83, 1.83, -2.2, 1.0, 3.3], "RPBE": [1.36, 1.36, 2.9, 5.2, 6.8], "log10_prefactor": 17.1}]}]}, "competing_reactions": {"fastest_steps_of_each_reactant_and_ligand": {"RhF6*": [{"step": "RhF6* + Al(CH3)2* → RhF5* + Al(CH3)2F*", "note": "Its top isn't a converged saddle, but is held where a learned potential's was.", "rev-vdW-DF2": [-4.16, 0.0, 13.0, 13.1, 13.1], "r²SCAN+rVV10": [-4.37, 0.0, 13.0, 13.1, 13.1], "optB88-vdW": [-4.32, 0.0, 13.0, 13.1, 13.1], "RPBE": [-3.98, 0.0, 13.0, 13.1, 13.1], "log10_prefactor": 13.1}, {"step": "RhF6* + Al(CH3)3* → Al(CH3)3F* + RhF5*", "note": "In DFT further bonds parted beyond its top.", "rev-vdW-DF2": [-3.38, 0.0, 13.0, 13.1, 13.1], "r²SCAN+rVV10": [-3.64, 0.0, 13.0, 13.1, 13.1], "optB88-vdW": [-3.64, 0.0, 13.0, 13.1, 13.1], "RPBE": [-3.36, 0.0, 13.0, 13.1, 13.1], "bonds_at_the_saddle": "Rh–F 1.92 Å, Al–F 3.08 Å", "log10_prefactor": 13.1}, {"step": "RhF6* → RhF5* + F*", "values": "as above"}, {"step": "RhF6* → RhF6(g)", "rev-vdW-DF2": [5.4, 5.4, -41.4, -31.5, -24.6], "r²SCAN+rVV10": [6.0, 6.0, -47.8, -36.8, -29.1], "optB88-vdW": [5.74, 5.74, -45.1, -34.6, -27.2], "RPBE": [4.34, 4.34, -30.2, -22.3, -16.7], "log10_prefactor": 15.9}], "Al(CH3)3*": [{"step": "Al(CH3)3* → Al(CH3)2* + CH3*", "values": "as above"}, {"step": "RhF6* + Al(CH3)3* → Al(CH3)3F* + RhF5*", "values": "as above"}, {"step": "Al(CH3)3* → Al(CH3)3(g)", "rev-vdW-DF2": [1.47, 1.47, 2.9, 5.4, 7.2], "r²SCAN+rVV10": [1.67, 1.67, 0.7, 3.7, 5.7], "optB88-vdW": [1.43, 1.43, 3.3, 5.8, 7.5], "RPBE": [0.42, 0.42, 13.0, 13.1, 13.1], "log10_prefactor": 18.3}], "CH3*": [{"step": "CH3* → CH2* + H*", "rev-vdW-DF2": [0.26, 0.64, 7.1, 8.1, 8.9], "r²SCAN+rVV10": [0.29, 0.7, 6.5, 7.6, 8.4], "optB88-vdW": [0.32, 0.71, 6.4, 7.5, 8.4], "RPBE": [0.34, 0.7, 6.5, 7.7, 8.5], "bonds_at_the_saddle": "C–H 1.73 Å", "log10_prefactor": 13.8}, {"step": "CH3* → CH3(g)", "values": "as above"}]}, "the_precursor_alone": {"about": "One dose and purge of the precursor on the clean face at 400 °C, in rev-vdW-DF2's simulation.", "gases_given_off_less_taken_up_per_nm2": {"RhF6(g)": -17, "RhF5(g)": 12, "RhF4(g)": 3.1, "AlF(g)": 0.78, "AlF3(g)": 0.56}, "left_on_each_nm2": {"F*": 15, "AlF3*": 4.8, "Rh*": 0.52}, "doubt": "For its gases to leave at 400 °C, the model's crowding has to weaken their binding: RhF5's by at least 4.8 eV and RhF4's by at least 3.9 eV. On a real face they may stay, or react in another way.", "one_of_its_routes": "RhF6(g) → RhF5(g) + F*", "steps": [{"step": "RhF6(g) → RhF6*", "values": "as above"}, {"step": "RhF6* → RhF5* + F*", "values": "as above"}, {"step": "RhF5* → RhF5(g)", "rev-vdW-DF2": [7.18, 7.18, -59.2, -46.0, -36.8], "r²SCAN+rVV10": [7.86, 7.86, -66.5, -52.0, -41.9], "optB88-vdW": [7.57, 7.57, -63.4, -49.5, -39.7], "RPBE": [6.04, 6.04, -47.0, -36.0, -28.2], "log10_prefactor": 17.1}]}, "by_thermodynamics": {"about": "Each reactant's most favourable overall reaction by itself or with the film, whatever its rate, among the calculated solids and this network's gases, by rev-vdW-DF2's free energy at 300 °C.", "RhF6": {"reaction": "2 RhAl(s) + RhF6(g) → 2 AlF3(s) + 3 Rh(s)", "electronic energy, and free energy at 200, 300 and 400 °C with each gas at 1 bar, in eV": {"rev-vdW-DF2": [-16.15, -14.95, -14.73, -14.5], "r²SCAN+rVV10": [-17.1, -15.91, -15.68, -15.45], "optB88-vdW": [-16.87, -15.68, -15.45, -15.22], "RPBE": [-13.9, -12.7, -12.48, -12.25]}, "agreement": "The functionals agree on the sign at 300 °C, where they differ by up to 3.20 eV, or 22% of its mean size."}, "Al(CH3)3": {"reaction": "Al(CH3)3(g) → 1/4 Al4C3(s) + 9/4 CH4(g)", "electronic energy, and free energy at 200, 300 and 400 °C with each gas at 1 bar, in eV": {"rev-vdW-DF2": [-1.58, -1.92, -1.98, -2.05], "r²SCAN+rVV10": [-1.71, -2.04, -2.11, -2.17], "optB88-vdW": [-1.54, -1.87, -1.94, -2.01], "RPBE": [-1.28, -1.62, -1.69, -1.75]}, "agreement": "The functionals agree on the sign at 300 °C, where they differ by up to 0.42 eV, or 22% of its mean size."}}, "decomposition_in_the_gas": {"method": "Single points in Gaussian bases in our DFT code, on PBE0-D3(BJ) structures, for the single steps that a search with the learned potential OrbMol-v2 found likeliest. Saddles have transition-state theory's rates, and bonds that break without one a ceiling, from rejoining at every collision. The rates are for 10 Pa of the vapour in 100 Pa of N2, and are forward ones alone, so less is lost where the products rejoin. Surfaces, chains and routes of several steps aren't counted, and can be far faster. Against 5 measured rates of silanes' and aluminium alkyls' eliminations at high pressure, the rates were off by a mean factor of 18.1 in ωB97M-V, 19.8 in PBE0-D3(BJ) and 86.0 in r²SCAN-D4. As free-energy barriers, in ωB97M-V, 8 differences between them of over 0.2 eV (0.68 on average) were 29% off, and 100% had the right sign. So ωB97M-V missed our pass mark (tenfold, with differences under 50% off and 85% right in sign). No transition metal's rate was checked, nor the slowing at low pressure. These rates aren't in the simulation.", "RhF6": {"fastest_at_400_°C": "RhF6 → RhF5 + F", "doubts": ["The total lacks RhF6 → RhF4 + F2, which has no rate but may be faster."], "log10 of a ceiling on the calculated channels' forward rate per second at 200, 300 and 400 °C": {"ωB97M-V": [-1.2, 1.2, 2.8], "PBE0-D3(BJ)": [-3.8, -0.8, 1.2], "r²SCAN-D4": [-11.2, -6.3, -3.1], "ωB97M(2)": [-4.0, -0.9, 1.1], "CCSD(T)": [-1.9, 0.7, 2.3]}}, "Al(CH3)3": {"fastest_at_400_°C": "Al(CH3)3 → Al(CH3)2 + CH3", "log10 of a ceiling on the calculated channels' forward rate per second at 200, 300 and 400 °C": {"ωB97M-V": [-21.6, -14.8, -9.9], "PBE0-D3(BJ)": [-18.9, -12.6, -8.1], "r²SCAN-D4": [-17.6, -11.4, -7.1], "ωB97M(2)": [-21.1, -14.3, -9.6], "CCSD(T)": [-20.3, -13.7, -9.0]}}}}, "simulated_growth": {"about": "Simulated every 25 °C. Growth is the metal's atoms a nm² in the last cycle, and counts from 0.15. It's unlimited, as in chemical vapour deposition, if it's over 30 or if a dose of the precursor by itself still deposits over a quarter as much after 200 to 1,900 s of it, on the shared steps, which lack any traps or routes that this cycle's add. That deposit may then still be changing, by tenfold or more. What one reactant deposits otherwise is named at about that share, and etching is a net loss of the metal. Such rates assume an endless supply of gas. Self-limited growth needn't be saturated, since the cycle may clear the residues that stop a reactant by itself. A window is where growth is self-limited, the metal's share of the deposit is within 9 at.% of the film's, the precursor doesn't go on depositing with its residues, and no foreign solid is named. One is named only if it's favoured at the end of every dose (in unlimited growth, of the precursor's), among the elements and the incomplete set of compounds, nearly all binary, that were calculated. The face also has to hold over one atom a nm² of each of its foreign elements, even if only in whole ligands, so a solid may be favoured within a window too. Of several, the one that gains most for each of its atoms is named, though another may be more stable. Where the cycles swing, and no solid passes that test in all of them, one that passes it in over half of them is named. Wherever growth passed those tests as self-limited, up to five cycles were also run with the precursor's dose 100 times as long, and likewise with that of any co-reactant with Al or Zn. The precursor's part of a deposit is its metal, and that co-reactant's is all the rest. Unless that part was then under 4.5 atoms a nm², or under 7.5 times the usual growth, whole runs followed with the dose 10 and 100 times as long, and one that swings gives its mean. A rise from one length to the next is steep if each usual dose's length adds over 0.15 atoms a nm², and over a quarter of the usual growth. Growth doesn't count as self-limited where that part passes 45 atoms a nm² (80 for the precursor on a metal, with a co-reactant of Si or B, or with one of Al or Zn where the precursor alone deposits under 0.15) with or after a steep rise, even if it then levels off. Where the hundredfold dose gave under 45, but over 13.5 and over 22.5 times the usual growth, a dose 1,000 times as long was run too, which counts only if its own rise is steep. All those runs start from the clean face, which a longer dose can poison sooner, so a rise can be missed. The amounts are given up to 400 °C, and not for the further runs. All four functionals put every checked deposition from a halide, a carbonyl or RuO4 too far uphill, by about half of its enthalpy's mean size, so a lack of growth, or etching, may be false even where they agree.", "doubt": "AlF or AlF3 or RhF4 or RhF5 leaves as fast as its vapour pressure in the model allows at 75 to 100 and 375 to 500 °C in rev-vdW-DF2; 150 to 200 and 500 to 650 °C in r²SCAN+rVV10; 125 to 175 and 400 to 500 °C in optB88-vdW. That rate is an upper bound, and the pressure can be several powers of ten off, so any etching, onset or end of growth there is unsure. At 375 to 400 °C in rev-vdW-DF2; 175 °C in r²SCAN+rVV10 the cycles don't settle, but swing, and their mean is given. Such swings need the model's uniform layer, and may not be real. In rev-vdW-DF2 at 375 to 400 °C a dose converts or removes nearly all of the main solid in the one layer within reach, so with a deeper reach it might go on. Near or below the simulated amounts of F*, DFT's layers rebuild the face or react, so their saturation is unsure, and a real face may go on reacting.", "rev-vdW-DF2": {"outcomes": {"50 to 225 °C": "self-limited growth, off the film's composition, with solid C favoured", "250 °C": "self-limited growth, with solid C favoured", "275 to 300 °C": "no growth of RhAl, with solid C favoured; the co-reactant by itself, from the clean face, goes on depositing its own metal", "325 °C": "no growth of RhAl, with solid AlF3 favoured; the co-reactant by itself, from the clean face, goes on depositing its own metal", "350 °C": "no growth of RhAl, with solid C favoured; the co-reactant by itself, from the clean face, goes on depositing its own metal", "375 °C": "no growth of RhAl, with solid C favoured; a dose converts or removes nearly all of the main solid within reach, so the amounts may depend on that assumed depth; the co-reactant by itself, from the clean face, goes on depositing its own metal", "400 to 425 °C": "growth, off the film's composition, with solid C favoured; a dose converts or removes nearly all of the main solid within reach, so the amounts may depend on that assumed depth; the co-reactant by itself, from the clean face, goes on depositing its own metal", "450 to 475 °C": "the cycles deposit an excess of the co-reactant's metal, off the film's composition, with solid C favoured; a dose converts or removes nearly all of the main solid within reach, so the amounts may depend on that assumed depth; the co-reactant by itself, from the clean face, goes on depositing its own metal", "500 to 550 °C": "the cycles deposit an excess of the co-reactant's metal, off the film's composition, with solid C favoured; a dose converts or removes nearly all of the main solid within reach, so the amounts may depend on that assumed depth", "575 °C": "self-limited growth, off the film's composition, with solid C favoured; a dose converts or removes nearly all of the main solid within reach, so the amounts may depend on that assumed depth", "600 °C": "growth, with solid C favoured; a dose converts or removes nearly all of the main solid within reach, so the amounts may depend on that assumed depth; the deposit rises steeply with a longer dose of Al(CH3)3, to several layers", "625 to 650 °C": "growth, off the film's composition, with solid C favoured; a dose converts or removes nearly all of the main solid within reach, so the amounts may depend on that assumed depth; the co-reactant by itself, from the clean face, goes on depositing its own metal"}, "°C": [100, 150, 200, 250, 300, 350, 400], "Rh in a cycle": [4.1, 1.9, 2.0, 2.5, 0, 0, 0.84], "Al in a cycle": [0, 0, 0.078, 1.9, 0, 0, 7.4], "Rh from the precursor alone": [0, 0, 0, 0, 0, 0, 0], "atoms from Al(CH3)3 alone, in one dose after a long exposure of the clean face": [0, 0, 0.025, 0.086, 0.56, 3.0, 13], "where_the_film_loses_almost_only_Al,_which_can't_last": "325 °C", "where_the_layer_swings_from_cycle_to_cycle_so_that_the_last_ones'_mean_is_given": "375 to 400 and 450 °C"}, "r²SCAN+rVV10": {"outcomes": {"50 to 275 °C": "self-limited growth, off the film's composition, with solid C favoured", "300 °C": "self-limited growth, with solid C favoured", "325 to 400 °C": "no growth of RhAl, with solid C favoured; the co-reactant by itself, from the clean face, goes on depositing its own metal", "425 to 475 °C": "no growth of RhAl, with solid AlF3 favoured; the co-reactant by itself, from the clean face, goes on depositing its own metal", "500 °C": "no growth of RhAl, with solid C favoured; the co-reactant by itself, from the clean face, goes on depositing its own metal", "525 °C": "growth, off the film's composition, with solid C favoured; a dose converts or removes nearly all of the main solid within reach, so the amounts may depend on that assumed depth; the co-reactant by itself, from the clean face, goes on depositing its own metal", "550 °C": "the cycles deposit an excess of the co-reactant's metal, off the film's composition, with solid C favoured; a dose converts or removes nearly all of the main solid within reach, so the amounts may depend on that assumed depth; the co-reactant by itself, from the clean face, goes on depositing its own metal", "575 °C": "self-limited growth, with solid C favoured", "600 to 625 °C": "growth, with solid C favoured; a dose converts or removes nearly all of the main solid within reach, so the amounts may depend on that assumed depth; the deposit rises steeply with a longer dose of Al(CH3)3, to several layers", "650 °C": "growth, off the film's composition, with solid C favoured; a dose converts or removes nearly all of the main solid within reach, so the amounts may depend on that assumed depth; the deposit rises steeply with a longer dose of Al(CH3)3, to several layers"}, "°C": [100, 150, 200, 250, 300, 350, 400], "Rh in a cycle": [5.0, 3.9, 1.9, 3.2, 3.3, 0, 0], "Al in a cycle": [0, 0, 0.0056, 0.21, 3.3, 0, -0.0091], "Rh from the precursor alone": [0, 0, 0, 0, 0, 0, 0], "atoms from Al(CH3)3 alone, in one dose after a long exposure of the clean face": [0, 0, 0, 0.025, 0.18, 1.3, 5.9], "still_changing_in_the_last_cycle": "150 and 500 °C", "where_the_film_loses_almost_only_Al,_which_can't_last": "400 and 450 to 475 °C", "where_the_layer_swings_from_cycle_to_cycle_so_that_the_last_ones'_mean_is_given": "100 to 125 and 175 °C"}, "optB88-vdW": {"outcomes": {"50 to 250 °C": "self-limited growth, off the film's composition, with solid C favoured", "275 °C": "no growth of RhAl, with solid C favoured", "300 to 350 °C": "no growth of RhAl, with solid AlF3 favoured", "375 °C": "no growth of RhAl, with solid RhF3 favoured", "400 °C": "no growth of RhAl, with solid C favoured", "425 to 500 °C": "self-limited growth, with solid C favoured; a dose converts or removes nearly all of the main solid within reach, so the amounts may depend on that assumed depth", "525 to 575 °C": "self-limited growth, off the film's composition, with solid C favoured", "600 to 650 °C": "growth, off the film's composition, with solid C favoured; the co-reactant by itself, from the clean face, goes on depositing its own metal"}, "°C": [100, 150, 200, 250, 300, 350, 400], "Rh in a cycle": [4.7, 2.0, 1.9, 2.0, 0, 0, 0], "Al in a cycle": [0, 0, 0.0084, 0.051, 0, -0.036, 0], "Rh from the precursor alone": [0, 0, 0, 0, 0, 0, 0], "atoms from Al(CH3)3 alone, in one dose after a long exposure of the clean face": [0, 0, 0, 0.011, 0.062, 0.027, 0.011], "still_changing_in_the_last_cycle": "375 to 400 and 525 to 550 °C", "where_the_film_loses_almost_only_Al,_which_can't_last": "325 to 350 °C", "where_the_layer_swings_from_cycle_to_cycle_so_that_the_last_ones'_mean_is_given": "425 to 450 °C"}, "RPBE": {"outcomes": {"50 to 75 °C": "self-limited growth, off the film's composition", "100 to 125 °C": "self-limited growth, off the film's composition, with solid C favoured", "150 °C": "no growth of RhAl, with solid C favoured", "175 to 375 °C": "self-limited growth, off the film's composition, with solid C favoured", "400 to 450 °C": "self-limited growth, with solid C favoured; a dose converts or removes nearly all of the main solid within reach, so the amounts may depend on that assumed depth", "475 to 575 °C": "self-limited growth, off the film's composition, with solid C favoured", "600 to 650 °C": "growth, off the film's composition, with solid C favoured; the co-reactant by itself, from the clean face, goes on depositing its own metal"}, "°C": [100, 150, 200, 250, 300, 350, 400], "Rh in a cycle": [1.6, 0.11, 0.65, 1.7, 2.4, 2.9, 2.2], "Al in a cycle": [0, 0, 0, 0, 0.0066, 0.13, 1.5], "Rh from the precursor alone": [0, 0, 0, 0, 0, 0, 0], "atoms a nm² in a cycle with longer doses of Al(CH3)3": {"350 °C": {"times as long": [1, 10, 100], "Rh": [2.9, 2.9, 9.2], "Al": [0.13, 2.5, 24]}, "375 °C": {"times as long": [1, 10, 100], "Rh": [2.7, 5.0, 9.8], "Al": [0.47, 5.5, 27]}, "400 °C": {"times as long": [1, 10, 100], "Rh": [2.2, 7.2, 9.3], "Al": [1.5, 11, 24]}}, "still_changing_in_the_last_cycle": "150 and 625 to 650 °C", "earlier_cycles_that_did_grow_where_the_last_doesn't,_if_ten_or_more": {"150 °C": 57}}, "rev-vdW-DF2, if every adsorbate crowds every other": {"50 to 475 °C": "no growth of RhAl, with solid AlF3 favoured", "500 °C": "no growth of RhAl, with solid AlF3 favoured; the co-reactant by itself, from the clean face, goes on depositing its own metal", "525 °C": "no growth of RhAl, with solid RhF3 favoured; the co-reactant by itself, from the clean face, goes on depositing its own metal", "550 °C": "no growth of RhAl; the co-reactant by itself, from the clean face, goes on depositing its own metal", "575 to 650 °C": "no growth of RhAl"}, "rev-vdW-DF2, if a metal atom can join or leave the film with one halogen, as at a kink": {"50 to 225 °C": "self-limited growth, off the film's composition, with solid C favoured", "250 °C": "self-limited growth, with solid C favoured", "275 to 300 °C": "no growth of RhAl, with solid C favoured; the co-reactant by itself, from the clean face, goes on depositing its own metal", "325 °C": "no growth of RhAl, with solid AlF3 favoured; the co-reactant by itself, from the clean face, goes on depositing its own metal", "350 °C": "no growth of RhAl, with solid C favoured; the co-reactant by itself, from the clean face, goes on depositing its own metal", "375 °C": "no growth of RhAl, with solid C favoured; a dose converts or removes nearly all of the main solid within reach, so the amounts may depend on that assumed depth; the co-reactant by itself, from the clean face, goes on depositing its own metal", "400 to 425 °C": "growth, off the film's composition, with solid C favoured; a dose converts or removes nearly all of the main solid within reach, so the amounts may depend on that assumed depth; the co-reactant by itself, from the clean face, goes on depositing its own metal", "450 to 475 °C": "the cycles deposit an excess of the co-reactant's metal, off the film's composition, with solid C favoured; a dose converts or removes nearly all of the main solid within reach, so the amounts may depend on that assumed depth; the co-reactant by itself, from the clean face, goes on depositing its own metal", "500 to 550 °C": "the cycles deposit an excess of the co-reactant's metal, off the film's composition, with solid C favoured; a dose converts or removes nearly all of the main solid within reach, so the amounts may depend on that assumed depth", "575 °C": "self-limited growth, off the film's composition, with solid C favoured; a dose converts or removes nearly all of the main solid within reach, so the amounts may depend on that assumed depth", "600 °C": "growth, with solid C favoured; a dose converts or removes nearly all of the main solid within reach, so the amounts may depend on that assumed depth; the deposit rises steeply with a longer dose of Al(CH3)3, to several layers", "625 to 650 °C": "growth, off the film's composition, with solid C favoured; a dose converts or removes nearly all of the main solid within reach, so the amounts may depend on that assumed depth; the co-reactant by itself, from the clean face, goes on depositing its own metal"}}, "one_simulated_cycle": {"about": "Cycle 100 of rev-vdW-DF2's simulation at 150 °C, on each nm². Only the largest amounts are given.", "doses": [{"dose": "RhF6", "gases_given_off_less_taken_up": {"RhF6(g)": -11, "RhF5(g)": 8.2, "Al(CH3)F2(g)": 1.5, "RhF4(g)": 0.47, "HF(g)": 0.023, "C2H4(g)": 0.0058}, "left_after_its_purge": {"F*": 8.8, "C2*": 5.5, "Al(CH3)F2*": 3.4, "AlF3*": 0.53}, "change_in_solids": {"Rh(s)": 1.9}}, {"dose": "Al(CH3)3", "gases_given_off_less_taken_up": {"Al(CH3)3(g)": -16, "Al(CH3)2F(g)": 11, "CH4(g)": 9.2, "CH3(g)": 5.6, "Al(CH3)F2(g)": 3.3, "C2H2(g)": 1.6, "C2H4(g)": 1.4}, "left_after_its_purge": {"Al(CH3)*": 6.0, "C2*": 5.5}, "change_in_solids": {}}], "atoms_still_piling_up_in_each_cycle": {"C": 0.017}}, "simulated_window_up_to_400_°C": {"rev-vdW-DF2": "none", "r²SCAN+rVV10": "none", "optB88-vdW": "none", "RPBE": "none", "agreement": "No functional has one.", "rev-vdW-DF2, if every adsorbate crowds every other": "none", "rev-vdW-DF2, if the steps whose tops weren't found have no barrier": "none", "rev-vdW-DF2, if a metal atom can join or leave the film with one halogen, as at a kink": "none", "self-limited growth, without the window's other conditions": {"rev-vdW-DF2": "50 to 250 °C", "r²SCAN+rVV10": "50 to 300 °C", "optB88-vdW": "50 to 250 °C", "RPBE": "50 to 125 and 175 to 400 °C"}}}